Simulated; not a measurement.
{"formula": "Cs3SbS3", "space_group": "P2_13", "property": "band gap", "method": {"name": "HSE06, without phonons or spin–orbit coupling, but for the values that name the coupling", "program": "dft", "known_error": "In our tests on 150 semiconductors to which it gave 1 to 4 eV, HSE06 missed the measured gap by 0.3 eV on average, and was up to about 1 eV too narrow in ionic ones."}, "notes": ["HSE06's band edges were sought on its k-mesh, at points where the ground state's bands lie at or near their edges, and where its own levels pointed to a narrower gap. So a place that symmetry doesn't fix is usually taken from those bands, and is only rough.", "The change that spin–orbit coupling makes to the gap is from HSE06 made self-consistent with it.", "Coordinates of k are in the reciprocal axes of the conventional cell."], "caution": "The crystal's structure or ground state is in some doubt; see the notes after the results.", "values": {"band_gap_eV": 3.53, "gap_type": "indirect", "valence_top_at": "X", "conduction_bottom_at": "near k = (0.44, 0.44, 0.44)", "least_direct_gap_eV": 3.6, "least_direct_gap_at": "near k = (0.33, 0, 0)", "band_gap_with_spin_orbit_eV": 3.49, "least_direct_gap_with_spin_orbit_eV": 3.56}, "structure": {"cell": {"a": 10.214}, "sites": [["Cs", "4a", 0.0595, 0.0595, 0.0595], ["Cs", "4a", 0.5636, 0.5636, 0.5636], ["Cs", "4a", 0.8197, 0.8197, 0.8197], ["Sb", "4a", 0.279, 0.279, 0.279], ["S", "12b", 0.0515, 0.2582, 0.3467]], "relaxed_in": "r²SCAN+rVV10", "starting_structure": "a calculated one from the Materials Project"}, "ground_state": {"method": "r²SCAN+rVV10", "program": "dft", "energy_above_hull_meV_per_atom": 0, "band_gap_eV": 2.96, "band_gap_with_spin_orbit_eV": 2.92, "magnetic_order": "none"}, "notes_on_the_results": {"notes": ["The remaining notes are on the crystal's structure and ground state.", "Learned potentials relaxed some other structures of this formula and put them higher, and DFT didn't calculate them, so one may still be lower."]}, "run_times": {"this_property": ["HSE06 single point with band energies (28 atoms, 3×3×3 k-mesh, bands at 4 k-points): 2.0 min on 32 vCPUs (AMD EPYC).", "HSE06 single point with band energies (28 atoms, 4 k-points, bands at 4 k-points): 74 s on 16 vCPUs (AMD EPYC).", "HSE06+SOC single point with band energies (28 atoms, 4 k-points, bands at 4 k-points): 20 min on 16 vCPUs (AMD EPYC).", "Together these used 6.7 vCPU-hours."]}}